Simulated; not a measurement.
{"formula": "Fe5Co3", "space_group": "Imm2", "property": "relaxed structure and formation energy", "method": {"name": "r²SCAN", "program": "dft", "known_error": "On magnetic metals in our tests, it missed measured formation enthalpies by 0.08 eV per atom and volumes by 2% on average. Its competing phases and elements may have used any of our builds. Put on one zero, their energies agreed within 0.13 meV per atom in nine of ten, but about one magnetic run in fifty ended in another state."}, "notes": ["A learned potential took the relaxation's first steps, and DFT finished it. No distortion of lower symmetry was looked for, except any that an order of spins or orbitals brings, so the crystal may be unstable against one.", "The hull is built from a list of measured and predicted phases of these elements, in the same method. Most of those were relaxed by a learned potential and then loosely by DFT, which in a few left the potential's cell as it was.", "In our tests the cohesive energies of 22 transition metals missed by 0.4 eV per atom on average, and a compound carries its elements' errors in proportion.", "The states at the Fermi level are averaged over about 0.1 eV.", "A label such as Fe1 counts that element's sites, in the structure's order.", "The formation energy is relative to ferromagnetic bcc Fe and ferromagnetic fcc Co (lower in r²SCAN than its usual form).", "r²SCAN puts the magnetic metals Cr, Fe and Co too low in energy beside many of their compounds, so one that has been made can seem unstable, most of all where that element is among its competing phases. In our tests, the formation energies of CoSb, Co₂P, Zr₂Co, HfCo₂, FeGe, FeSi and Cr₃Si lay about 0.1 to 0.2 eV per atom above measured ones, but those of Pt's alloys with Cr or Fe (CrPt₃, FePt, FePt₃ and Fe₃Pt) lay about as far below.", "r²SCAN can give a metal moments that are too large, or that the real one lacks, and can choose the wrong order."], "values": {"formation_energy_eV_per_atom": -0.152, "energy_above_hull_meV_per_atom": 29, "cohesive_energy_eV_per_atom": 4.84, "band_gap_eV": 0.0, "states_at_fermi_level_per_eV_per_atom": 0.36, "unenhanced_sommerfeld_coefficient_mJ_per_K2_per_mol_of_atoms": 0.85, "density_g_per_cm3": 8.28, "volume_Å3_per_atom": 11.43, "magnetic_order": "ferromagnetic", "kind_of_order_is_decided_in_this_method": true, "net_moment_μB_per_formula_unit": 19.27, "dimensions_of_bonding": 3, "is_polar": true, "nearest_neighbours_Å": {"Co–Co": 2.44, "Fe–Co": 2.44, "Fe–Fe": 2.45}, "neighbours": {"Fe1": "10 Fe (4 at 2.46, 4 at 2.83 and 2 at 2.85 Å) and 4 Co (2 at 2.46 and 2 at 2.47 Å)", "Fe2": "8 Co (2 at 2.44, 4 at 2.46 and 2 at 2.85 Å) and 6 Fe (2 at 2.49, 2 at 2.81 and 2 at 2.83 Å)", "Fe3": "10 Fe (8 at 2.45 to 2.47 and 2 at 2.83 Å) and 4 Co (2 at 2.84 and 2 at 2.85 Å)", "Fe4": "6 Co (2 at 2.45 and 4 at 2.46 Å) and 8 Fe (2 at 2.47 and 6 at 2.81 to 2.85 Å)", "Fe5": "8 Fe (2 at 2.45, 2 at 2.49 and 4 at 2.83 Å) and 6 Co (4 at 2.46 and 2 at 2.84 Å)", "Co1": "6 Co (2 at 2.44, 2 at 2.83 and 2 at 2.85 Å) and 8 Fe (2 at 2.45, 4 at 2.46 and 2 at 2.84 Å)", "Co2": "4 Co (2 at 2.44 and 2 at 2.83 Å) and 10 Fe (4 at 2.46, 2 at 2.47 and 4 at 2.85 Å)", "Co3": "10 Fe (2 at 2.44, 6 at 2.46 and 2 at 2.84 Å) and 4 Co (2 at 2.83 and 2 at 2.85 Å)"}, "lowest_mixture_of_other_formulas": [{"formula": "Fe9Co7", "space_group": "Pm-3m", "share_of_atoms": 0.588, "formation_energy_eV_per_atom": -0.205, "structure_is_from": "the Materials Project"}, {"formula": "Fe5Co2", "space_group": "R-3m", "share_of_atoms": 0.412, "formation_energy_eV_per_atom": -0.146, "structure_is_from": "Alexandria"}], "energy_above_that_mixture_meV_per_atom": 29}, "structure": {"cell": {"a": 2.834, "b": 4.011, "c": 16.09}, "sites": [["Fe", "2a", 0, 0, 0], ["Fe", "2a", 0, 0, 0.2487], ["Fe", "2a", 0, 0, 0.5002], ["Fe", "2b", 0, 0.5, 0.1262], ["Fe", "2b", 0, 0.5, 0.8758], ["Co", "2a", 0, 0, 0.7508], ["Co", "2b", 0, 0.5, 0.3744], ["Co", "2b", 0, 0.5, 0.6253]], "relaxed_in": "r²SCAN", "before_relaxation": {"source": "a calculated one from the Alexandria database", "space_group": "Imm2", "cell": {"a": 2.85, "b": 4.021, "c": 16.1}, "sites": [["Fe", "2a", 0, 0, 0], ["Fe", "2a", 0, 0, 0.2498], ["Fe", "2a", 0, 0, 0.5001], ["Fe", "2b", 0, 0.5, 0.1254], ["Fe", "2b", 0, 0.5, 0.8753], ["Co", "2a", 0, 0, 0.7496], ["Co", "2b", 0, 0.5, 0.3753], ["Co", "2b", 0, 0.5, 0.6254]]}}, "notes_on_the_results": {"notes": ["Another structure of this formula, one from the Materials Project in space group Im-3m, lies 29 meV per atom below the crystal. That structure has a formation energy of −0.182 eV per atom and 11.4 Å³ per atom, and is listed with 8 atoms in its primitive cell. On its own mesh of k-points, that structure's gap is zero in r²SCAN."]}, "run_times": {"relaxation_and_ground_state": ["The learned potential PET-OMat, first guess at the structure, which DFT may not use (8 atoms): 12 s on 4 vCPUs (AMD EPYC).", "r²SCAN single point, 30 runs (8 atoms): from 17 s (96 k-points, spin-polarised) to 2.7 min (512 k-points, spin-polarised, light settings) on 4 vCPUs (Intel Xeon), summing to 25 min.", "r²SCAN single point, 25 runs (spin-polarised): from 7 s (16 atoms, 256 k-points, light settings) to 52 s (32 atoms, 128 k-points, light settings) on 16 vCPUs, summing to 10 min.", "r²SCAN relaxation, 7 runs (spin-polarised): from 15 s (8 atoms, 960 k-points, 5 steps) to 2.2 min (16 atoms, 468 k-points, 4 steps) on 16 vCPUs, summing to 5.1 min.", "r²SCAN single point with band energies (8 atoms, 960 k-points, bands at 370 k-points, spin-polarised): 66 s on 16 vCPUs (Intel Xeon).", "Together these used 6.1 vCPU-hours."]}}